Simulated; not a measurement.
{"formula": "Sc2Pd4In3", "space_group": "P-3m1", "property": "electric field gradients and quadrupole couplings", "method": {"name": "r²SCAN", "program": "our DFT code", "known_error": "In our tests on 74 crystals, 83 quadrupole couplings of various elements lay typically 10% from the measured ones, and within 25% four times in five, though small ones can be far off."}, "notes": ["The gradients are for atoms at rest. Vzz is the tensor's principal value of largest size. A coupling is the size of eQVzz/h, for the isotope's tabulated quadrupole moment Q (Stone, IAEA, INDC(NDS)-0833, 2021). A site's number counts its element's sites in the structure's order.", "Spin–orbit coupling is left out, which can move the gradients at and beside In. In our tests it moved some heavy elements' by next to nothing, and Bi's in Bi₂Se₃ by over half."], "caution": "Some of these results are doubtful; see the notes after them.", "structure": {"cell": {"a": 4.645, "c": 8.716}, "sites": [["Sc", "2d", "1/3", "2/3", 0.2128], ["Pd", "2c", 0, 0, 0.3344], ["Pd", "2d", "1/3", "2/3", 0.8978], ["In", "1a", 0, 0, 0], ["In", "2d", "1/3", "2/3", 0.5814]], "relaxed_in": "r²SCAN", "starting_structure": "a calculated one from the Alexandria database"}, "values": {"sites": {"Sc": {"Vzz_1e21_V_per_m2": 0.84, "asymmetry": 0.0, "isotope": "45Sc", "quadrupole_coupling_size_MHz": 4.45, "highest_NQR_line_MHz": 0.954}, "Pd1": {"Vzz_1e21_V_per_m2": -1.58, "asymmetry": 0.0, "isotope": "105Pd", "quadrupole_coupling_size_MHz": 25.2, "highest_NQR_line_MHz": 7.56}, "Pd2": {"Vzz_1e21_V_per_m2": 0.24, "asymmetry": 0.0, "isotope": "105Pd", "quadrupole_coupling_size_MHz": 3.8, "highest_NQR_line_MHz": 1.14}, "In1": {"Vzz_1e21_V_per_m2": 3.48, "asymmetry": 0.0, "Vzz_axis": "along c (towards a neighbouring Pd)", "isotope": "115In", "quadrupole_coupling_size_MHz": 65.0, "highest_NQR_line_MHz": 10.8}, "In2": {"Vzz_1e21_V_per_m2": -1.28, "asymmetry": 0.0, "Vzz_axis": "along c (towards a neighbouring Pd)", "isotope": "115In", "quadrupole_coupling_size_MHz": 23.9, "highest_NQR_line_MHz": 3.98}}}, "ground_state": {"method": "r²SCAN", "program": "our DFT code", "energy_above_hull_meV_per_atom": 59, "magnetic_order": "none"}, "notes_on_the_results": {"notes": ["By Löwdin's projections, In1's p orbital along the axis of Vzz holds 0.83 electrons, and the two across it 0.87 each on average; In2's p orbital along the axis of Vzz holds 0.84 electrons, and the two across it 0.77 each on average. These counts move charge from anions to cations, so they compare only between sites with like neighbours, and to about 0.03 electron. In our tests an imbalance of under 0.2 electron followed the gradient poorly.", "The gradient at Pd1 and Pd2 is what is left of large parts that cancel. In our repeats of gradients over 0.3 × 10²¹ V/m² that passed our other checks, our DFT code's and VASP's sizes differed by over a quarter at 3 of 36 sites of Pd and 12 of 55 of Pt.", "At Sc, Pd1 and Pd2, a coarser mesh of k-points may change the gradient by up to a quarter, or by 0.04 × 10²¹ V/m² where it is small."]}, "run_times": {"this_property": ["Our DFT code, r²SCAN single point with electric field gradients, 2 runs (9 atoms): 12 s (1,536 k-points) and 19 s (3,000 k-points) on 16 vCPUs (AMD EPYC).", "Our DFT code, r²SCAN single point (9 atoms, 648 k-points): 25 s on 4 vCPUs (AMD EPYC).", "Together these used 9.9 vCPU-minutes."]}}